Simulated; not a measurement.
{"formula": "SnGeSe2", "space_group": "Pmc2_1", "property": "surface energy and band edges", "of": {"face": "(0 1 0)", "termination": "Sn, with 2 Se at 1.83 Å beneath it as cut"}, "method": {"name": "r²SCAN+rVV10 on a slab, with HSE06 for the band edges that are marked so", "program": "dft", "known_error": "In our tests on ten faces, ionisation energies were on average 0.4 eV off in HSE06 and 0.8 in r²SCAN, and up to 1.1 and 1.7 too low (MgO), and seven faces' affinities 0.3 and 0.4 eV off on average, and up to 0.9 and 1.2; the surface energy is untested."}, "notes": ["Layers, chains or molecules can stay where the learned potential left them, with forces under the limit, so the outer atoms' moves are unsure.", "The cut isn't flat, but goes round some atoms.", "The slab is bare and stoichiometric. A learned potential (PET-OMat) chose its cut and starting positions, from which r²SCAN+rVV10 relaxed it, with its middle held. A reconstruction may have been missed.", "The values leave out spin–orbit coupling."], "caution": "The crystal's structure or ground state is in some doubt; see the notes after the results.", "structure": {"cell": {"a": 3.951, "b": 4.58, "c": 11.187}, "sites": [["Sn", "2a", 0, 0.1354, 0], ["Ge", "2b", 0.5, 0.3762, 0.2366], ["Se", "2a", 0, 0.261, 0.7542], ["Se", "2b", 0.5, 0.2692, 0.4585]], "relaxed_in": "r²SCAN+rVV10", "starting_structure": "a calculated one from the Materials Project", "slab": {"atoms": 40, "thickness_A": 22.9, "surface_cell": {"a": 3.95, "b": 11.19, "gamma": 90.0}}}, "values": {"surface_energy_J_per_m2": 0.37, "ionisation_energy_eV": 4.59, "electron_affinity_eV": 3.65, "ionisation_energy_hse06_eV": 4.63, "electron_affinity_hse06_eV": 3.5, "gap_at_face_eV": 0.94, "tensile_surface_stress_averaged_over_directions_N_per_m": 0.5, "outer_atoms_move_out_from_slab_middle_A": {"Sn": -0.41}}, "ground_state": {"method": "r²SCAN+rVV10", "program": "dft", "energy_above_hull_meV_per_atom": 21, "magnetic_order": "none"}, "notes_on_the_results": {"notes": ["The cut breaks 4.5 Sn–Se (2.81 Å) bonds per nm², besides 9.1 Sn–Ge (3.48 Å) and 9.1 Sn–Se (3.40 Å) contacts, for the two new faces together.", "The remaining notes are on the crystal's structure and ground state.", "At its size, the gap in r²SCAN+rVV10 is typically 20 to 40% too narrow, by our tests, and can be under half the real one."]}, "run_times": {"this_property": ["The learned potential PET-OMat, first guess at the structure, which DFT may not use (8 atoms): 9 s on 4 vCPUs (Intel Xeon).", "The learned potential PET-OMat, screening and relaxations of candidate slabs, 4 runs (at most 128 atoms): from 43 s (1 face) to 2.5 min (12 faces) on 16 vCPUs (AMD EPYC), summing to 5.7 min.", "r²SCAN+rVV10 single point, 11 runs: from 11 s (16 atoms, 56 k-points, cell with vacuum) to 84 s (40 atoms, 56 k-points, cell with vacuum) on 16 vCPUs (AMD EPYC), summing to 6.2 min.", "r²SCAN+rVV10 single point (24 atoms, 10 k-points, cell with vacuum): 53 s on 4 vCPUs (AMD EPYC).", "r²SCAN+rVV10 single point, 7 runs: from 13 s (8 atoms, 224 k-points) to 2.4 min (24 atoms, 16 k-points, cell with vacuum) on 4 vCPUs, summing to 6.6 min.", "r²SCAN+rVV10 relaxation in a fixed cell, 3 runs (cell with vacuum): from 4.8 min (24 atoms, 12 k-points, 5 steps) to 6.0 min (32 atoms, 8 k-points, 8 steps) on 4 vCPUs (Intel Xeon), summing to 17 min.", "r²SCAN+rVV10 relaxation in a fixed cell, 3 runs (cell with vacuum): from 60 s (40 atoms, 12 k-points, 5 steps) to 3.5 min (48 atoms, 8 k-points, 15 steps) on 16 vCPUs, summing to 5.8 min.", "r²SCAN+rVV10 single point with band energies, 3 runs (cell with vacuum): from 80 s (40 atoms, 16 k-points, bands at 21 k-points) to 92 s (40 atoms, 24 k-points, bands at 21 k-points) on 16 vCPUs (AMD EPYC), summing to 4.3 min.", "r²SCAN+rVV10 single point with band energies, 2 runs (8 atoms, bands at 1 k-point): 15 s (72 k-points) and 17 s (120 k-points) on 4 vCPUs (AMD EPYC).", "HSE06 single point with band energies (8 atoms, 72 k-points, bands at 8 k-points): 25 s on 16 vCPUs (AMD EPYC).", "HSE06 single point, 3 runs (cell with vacuum): from 83 s (24 atoms, 10 k-points) to 2.1 min (32 atoms, 6 k-points) on 16 vCPUs (AMD EPYC), summing to 5.3 min.", "Together these used 9.0 vCPU-hours.", "These runs were for 4 cuts of its faces together."]}}